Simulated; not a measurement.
{"material": "Hf0.5Zr0.5O2 with uncompensated vacancies on 1.56% of the O sites, as a (001) film at +2% biaxial strain", "series": ["Hf0.5Zr0.5O2 with n uncompensated anion vacancies, in a cell of 32 formula units, as a (001) film at +2% strain: the number n changes", "Hf0.5Zr0.5O2 with 1 uncompensated anion vacancy, in a cell of 32 formula units, as a (001) film: the strain changes", "Fluorite oxides with 1 uncompensated anion vacancy, in a cell of 32 formula units, as a (001) film at +2% strain: the host changes"], "method": "Plane-wave PAW DFT in our DFT code, with static nuclei, in a neutral periodic cell of 32 formula units, Hf16Zr16O63. Structures were searched with the learned potential PET-MAD, which also proposed the steps, and relaxed on r²SCAN+rVV10's forces at the k-point (¼, ¼, ¼). Values in r²SCAN, PBEsol and LDA are each relaxed again in that functional, on its own lattice, and HSE06's are single points on the r²SCAN+rVV10 structures. Energies, gaps and charges are taken on four k-points that include Γ, after a search for lower electronic states, which also tries spin in the main method, and in the others if the gap is narrow. A gap is between the last filled and the first empty level there, a defect's included. The smooth cutoff is centred at 570 eV, or 510 eV in HSE06. The film is a bulk cell with no surfaces, whose plane is held at this strain from the same composition's stress-free polar phase (positive is tensile). It can stretch and shear out of that plane. The polar phase's long axis is a, its polar and spacer layers alternate along b, and its polar axis is c. Space groups are those of the pure oxides. Each phase was tested for a plateau by relaxing its atoms further, towards 0.001 eV/Å, and then its cell if they moved, and any fall of over 0.5 meV per formula unit was kept. The cations are in one fixed quasi-random arrangement. Coordinations are Hoppe's effective ones, with their weighted bond lengths. Uncompensated vacancies were put in one at a time, and r²SCAN+rVV10 tried each on every distinct site of each stress-free phase. The search for the tetragonal phase leans against forms in which Hf and Zr lose their eighth bond, and of two searches for a sevenfold phase, one that keeps it whole is preferred to one that half collapses. Each rival phase is clamped to the same plane, in the lowest of the orientations that fit it best. The polar phase has the film's named orientation, and is listed again in its own lowest one, which is the fair match for its rivals. Lattices are in the first one's axes. The orientations that are tried follow the pure phase's shape and symmetry, so with dopants or vacancies an untried one can lie lower. The other methods keep the main one's orientations, which needn't be their lowest, as the functionals differ in how far they favour a denser one. A phase that wasn't found may last in an orientation that fits less well. Two cells' levels are lined up by the mean electrostatic potential at their O atoms. There is no vibrational, surface or interface energy.", "known_errors": ["The checks against measurements give mean differences, for r²SCAN+rVV10 unless another method is named. Our marks were set beforehand. A value's is in brackets, and changes between compositions or stresses have to be within 50% of their size, with 80% going the right way.", "The polar phase's lattice constants, against measured ones of HfO2 with Ce, Y or Zr and of ZrO2: 0.6% off on 16 values (mark 1%). This met our marks.", "The HSE06 gap, against a film of Hf0.5Zr0.5O2: 6% too high on 1 value (mark 10%). This met our marks.", "The tetragonal phase's energy over the monoclinic's at 0 K, against the heats of that change in hot HfO2 and ZrO2: 28% too high on 2 values (mark 30%); the change is 98% off. This missed our marks.", "Whether the dopants with which one lab found a high remanent polarisation (Y, La, Sr, Ba, Nd, Sm and Er) favour polar over monoclinic HfO2, at 6.25%, more than those with a low one (Al, Ga, In, Mg, Co and Ni): 42 of 42 pairs go the right way. This met our marks. The order within either group wasn't tested.", "Which way HfO2's phases move with more Y, Sr, Ba, Mg or Ce, against experiment: 5 of 6 go the right way. This met our marks. The wrong one is Mg's.", "Other dopants weren't checked, nor the effects of vacancies or strain.", "VASP's r²SCAN+rVV10 differs by 6% on 23 energies (of 36 meV per formula unit on average).", "In undoped crystals, on 33 energies (of 47 meV per formula unit on average), the differences from the RPA are 6% for r²SCAN+rVV10, 33% for r²SCAN, 13% for PBEsol, 35% for LDA and 50% for HSE06.", "A doped cell's stress-free phases are searched twice, the second time harder. So a lower form may remain.", "Another quasi-random arrangement of the dopants changed 84 energies between phases by 24% on average, and 28 meV per formula unit at most."], "energy_over_the_polar_phase_meV_per_formula_unit": {"monoclinic (P2₁/c)": {"r²SCAN+rVV10": -63.2, "r²SCAN": -81.1, "PBEsol": -80.4, "LDA": -68.7, "HSE06": -91.7, "methods_agree_on_the_sign": "yes"}, "antipolar orthorhombic (Pbca)": {"r²SCAN+rVV10": -22.8, "r²SCAN": -16.8, "PBEsol": -20.4, "LDA": -23.8, "HSE06": -12.6, "methods_agree_on_the_sign": "yes"}, "best-oriented polar": {"r²SCAN+rVV10": -9.7, "r²SCAN": -10.2, "PBEsol": -8.5, "LDA": -7.5, "HSE06": -9.7, "methods_agree_on_the_sign": "yes"}}, "lowest_of_these": {"r²SCAN+rVV10": "monoclinic", "r²SCAN": "monoclinic", "PBEsol": "monoclinic", "LDA": "monoclinic", "HSE06": "monoclinic"}, "changes": {"from": "Hf0.5Zr0.5O2 with uncompensated vacancies on 1.56% of the O sites, as a (001) film at 0% biaxial strain", "the monoclinic (P2₁/c) phase's energy over that of the polar phase in the film's named orientation, in meV per formula unit": {"r²SCAN+rVV10": -34.3, "r²SCAN": -38.2, "PBEsol": -35.3, "LDA": -34.7, "HSE06": -41.4, "methods_agree_on_the_sign": "yes"}, "the antipolar orthorhombic (Pbca) phase's energy over that of the polar phase in the film's named orientation, in meV per formula unit": {"r²SCAN+rVV10": -5.0, "r²SCAN": -2.9, "PBEsol": -5.0, "LDA": -6.3, "HSE06": -1.5, "methods_agree_on_the_sign": "too close to tell"}, "the best-oriented polar phase's energy over that of the polar phase in the film's named orientation, in meV per formula unit": {"r²SCAN+rVV10": -9.7, "r²SCAN": -10.2, "PBEsol": -8.5, "LDA": -7.5, "HSE06": -9.7, "methods_agree_on_the_sign": "yes"}, "the polar phase's gap, in eV": {"r²SCAN+rVV10": -0.09, "r²SCAN": -0.09, "PBEsol": -0.07, "LDA": -0.07, "HSE06": -0.09, "methods_agree_on_the_sign": "yes"}, "the polar phase's last filled and first empty levels, in eV": {"HSE06": [0.04, -0.05]}}, "phases": {"polar orthorhombic (Pca2₁)": {"search": "PET-MAD relaxed 1 start, of which 1 kept this phase, and r²SCAN+rVV10 refined 2.", "r²SCAN+rVV10": {"a_b_c_A": [5.354, 5.14, 4.995], "angles_deg": [89.8, 89.9, 90.0], "volume_per_cation_site_A3": 34.37, "by_element": {"Hf": {"coordination": 6.6, "bond_A": 2.145, "bader_charge_e": 2.73}, "Zr": {"coordination": 6.4, "bond_A": 2.156, "bader_charge_e": 2.62}, "O": {"coordination": 3.4, "bond_A": 2.15, "bader_charge_e": -1.36}}, "mean_anion_shifts_from_fluorite_A": {"tetragonal_along_a": 0.382, "polar_along_c": 0.276, "antipolar_along_c": 0.278}, "mean_stress_in_the_plane_GPa": 8.4, "rms_shift_from_the_pure_phase_A": 0.04}, "r²SCAN": {"a_b_c_A": [5.369, 5.153, 5.014], "angles_deg": [89.8, 89.9, 90.0]}, "PBEsol": {"a_b_c_A": [5.345, 5.135, 4.985], "angles_deg": [89.8, 89.9, 90.0]}, "LDA": {"a_b_c_A": [5.301, 5.097, 4.936], "angles_deg": [89.9, 90.0, 90.0]}, "gap_eV": {"r²SCAN+rVV10": 1.69, "r²SCAN": 1.67, "PBEsol": 1.36, "LDA": 1.33, "HSE06": 2.32}, "lowest_sites_found": [{"what": "anion vacancy", "bonded_sites": ["Zr", "Zr", "Zr", "Zr"]}]}, "monoclinic (P2₁/c)": {"search": "PET-MAD relaxed 4 starts, of which 4 kept this phase, and r²SCAN+rVV10 refined 3.", "r²SCAN+rVV10": {"a_b_c_A": [5.354, 5.14, 5.134], "angles_deg": [90.0, 99.6, 90.0], "volume_per_cation_site_A3": 34.83, "by_element": {"Hf": {"coordination": 6.7, "bond_A": 2.126, "bader_charge_e": 2.72}, "Zr": {"coordination": 6.4, "bond_A": 2.135, "bader_charge_e": 2.61}, "O": {"coordination": 3.4, "bond_A": 2.132, "bader_charge_e": -1.35}}, "mean_stress_in_the_plane_GPa": 0.0}, "r²SCAN": {"a_b_c_A": [5.369, 5.153, 5.148], "angles_deg": [89.9, 99.7, 90.0]}, "PBEsol": {"a_b_c_A": [5.345, 5.135, 5.13], "angles_deg": [90.0, 99.9, 90.0]}, "LDA": {"a_b_c_A": [5.301, 5.097, 5.09], "angles_deg": [90.0, 100.0, 90.0]}, "gap_eV": {"r²SCAN+rVV10": 1.76, "r²SCAN": 1.75, "PBEsol": 1.35, "LDA": 1.28, "HSE06": 2.42}, "last_filled_and_first_empty_levels'_shifts_from_the_polar_phase_eV": {"HSE06": [-0.09, 0.01]}, "lowest_sites_found": [{"what": "anion vacancy", "bonded_sites": ["Zr", "Zr", "Zr", "Zr"]}]}, "antipolar orthorhombic (Pbca)": {"search": "PET-MAD relaxed 2 starts, of which 2 kept this phase, and r²SCAN+rVV10 refined 3.", "r²SCAN+rVV10": {"a_b_c_A": [5.354, 5.14, 4.93], "volume_per_cation_site_A3": 33.92, "by_element": {"Hf": {"coordination": 6.8, "bond_A": 2.149, "bader_charge_e": 2.73}, "Zr": {"coordination": 6.6, "bond_A": 2.159, "bader_charge_e": 2.61}, "O": {"coordination": 3.4, "bond_A": 2.152, "bader_charge_e": -1.36}}, "mean_stress_in_the_plane_GPa": 7.7}, "r²SCAN": {"a_b_c_A": [5.369, 5.153, 4.946]}, "PBEsol": {"a_b_c_A": [5.345, 5.135, 4.924]}, "LDA": {"a_b_c_A": [5.301, 5.097, 4.882]}, "gap_eV": {"r²SCAN+rVV10": 1.69, "r²SCAN": 1.66, "PBEsol": 1.32, "LDA": 1.28, "HSE06": 2.31}, "last_filled_and_first_empty_levels'_shifts_from_the_polar_phase_eV": {"HSE06": [-0.07, -0.07]}, "lowest_sites_found": [{"what": "anion vacancy", "bonded_sites": ["Zr", "Zr", "Zr", "Zr"]}]}, "tetragonal (P4₂/nmc)": {"search": "PET-MAD relaxed 1 start, of which 0 kept this phase, and r²SCAN+rVV10 refined 1.", "not_found": "In r²SCAN+rVV10 it relaxed to a structure nearer to the monoclinic phase. It ended 0.05 Å rms from the pure monoclinic phase, with 0 atoms over 0.7 Å from its sites, and 8% of the way to the tetragonal phase. That end lies at -63.0 meV per formula unit from the polar phase."}, "best-oriented polar": {"search": "PET-MAD relaxed 2 starts, of which 2 kept this phase, and r²SCAN+rVV10 refined 3.", "r²SCAN+rVV10": {"a_b_c_A": [5.354, 5.14, 4.976], "angles_deg": [89.8, 89.9, 90.0], "volume_per_cation_site_A3": 34.24, "by_element": {"Hf": {"coordination": 6.6, "bond_A": 2.141, "bader_charge_e": 2.73}, "Zr": {"coordination": 6.4, "bond_A": 2.152, "bader_charge_e": 2.62}, "O": {"coordination": 3.4, "bond_A": 2.146, "bader_charge_e": -1.36}}, "mean_stress_in_the_plane_GPa": 6.7}, "r²SCAN": {"a_b_c_A": [5.369, 5.153, 4.993], "angles_deg": [89.8, 89.9, 90.0]}, "PBEsol": {"a_b_c_A": [5.345, 5.135, 4.968], "angles_deg": [89.9, 89.9, 90.0]}, "LDA": {"a_b_c_A": [5.301, 5.097, 4.925], "angles_deg": [89.9, 89.9, 90.0]}, "gap_eV": {"r²SCAN+rVV10": 1.69, "r²SCAN": 1.67, "PBEsol": 1.34, "LDA": 1.29, "HSE06": 2.32}, "last_filled_and_first_empty_levels'_shifts_from_the_polar_phase_eV": {"HSE06": [-0.02, -0.02]}}, "non-polar orthorhombic (Pbcn)": {"not_found": "It wasn't found without stress, so it wasn't tried as a film."}}, "r²SCAN+rVV10_structure_of_the_polar_phase": {"cell_A": [[10.709, 0.0, 0.0], [0.0, 10.281, 0.0], [0.014, 0.029, 9.989]], "fractional_positions": {"Hf": "0.0155 0.0074 0.0001; 0.0155 0.0080 0.5001; 0.9833 0.2405 0.7489; 0.0153 0.5067 0.5004; 0.9839 0.7423 0.2497; 0.2657 0.2438 0.5007; 0.2663 0.7422 0.5004; 0.4840 0.2430 0.2511; 0.4840 0.2422 0.7502; 0.5166 0.5071 0.0016; 0.5156 0.5075 0.5002; 0.4849 0.7412 0.2509; 0.7343 0.0076 0.7501; 0.7660 0.2408 0.9993; 0.7648 0.2419 0.5004; 0.7668 0.7425 0.0008", "Zr": "0.9845 0.2431 0.2497; 0.0116 0.5076 0.9958; 0.9856 0.7413 0.7496; 0.2344 0.0082 0.2514; 0.2340 0.0084 0.7480; 0.2651 0.2435 0.9993; 0.2335 0.5082 0.2479; 0.2339 0.5065 0.7509; 0.2681 0.7456 0.0017; 0.5162 0.0084 0.0009; 0.5150 0.0080 0.4998; 0.4847 0.7421 0.7493; 0.7353 0.0078 0.2499; 0.7353 0.5073 0.2501; 0.7343 0.5062 0.7501; 0.7659 0.7429 0.5005", "O": "0.1372 0.1406 0.1239; 0.1125 0.1424 0.3755; 0.1360 0.1433 0.6237; 0.1113 0.1423 0.8743; 0.0671 0.4091 0.1819; 0.1824 0.4101 0.4315; 0.0653 0.4068 0.6776; 0.1817 0.4121 0.9313; 0.1351 0.6427 0.1176; 0.1128 0.6438 0.3759; 0.1365 0.6459 0.6330; 0.0671 0.9079 0.1788; 0.1828 0.9089 0.4315; 0.0655 0.9110 0.6786; 0.1810 0.9073 0.9267; 0.3883 0.1102 0.1254; 0.3622 0.1108 0.3751; 0.3874 0.1093 0.6246; 0.3627 0.1098 0.8746; 0.3173 0.3420 0.1795; 0.4319 0.3429 0.4290; 0.3158 0.3376 0.6802; 0.4325 0.3444 0.9271; 0.3891 0.6086 0.1245; 0.3624 0.6092 0.3743; 0.3872 0.6081 0.6231; 0.3579 0.6117 0.8742; 0.3183 0.8416 0.1822; 0.4326 0.8407 0.4295; 0.3173 0.8423 0.6771; 0.4343 0.8435 0.9286; 0.6377 0.1432 0.1254; 0.6124 0.1440 0.3753; 0.6373 0.1425 0.6254; 0.6136 0.1430 0.8747; 0.5659 0.4088 0.1791; 0.6820 0.4084 0.4306; 0.5654 0.4080 0.6788; 0.6826 0.4079 0.9311; 0.6374 0.6427 0.1250; 0.6118 0.6417 0.3752; 0.6369 0.6406 0.6250; 0.6116 0.6409 0.8760; 0.5670 0.9082 0.1808; 0.6831 0.9095 0.4303; 0.5675 0.9095 0.6802; 0.6849 0.9084 0.9296; 0.8875 0.1078 0.1235; 0.8622 0.1095 0.3755; 0.8864 0.1073 0.6241; 0.8627 0.1056 0.8743; 0.8160 0.3408 0.1774; 0.9308 0.3436 0.4298; 0.8157 0.3391 0.6796; 0.9317 0.3382 0.9272; 0.8863 0.6097 0.1256; 0.8640 0.6088 0.3753; 0.8877 0.6068 0.6247; 0.8632 0.6085 0.8754; 0.8171 0.8407 0.1795; 0.9332 0.8432 0.4275; 0.8160 0.8409 0.6809; 0.9354 0.8393 0.9325"}}, "run_times": ["one phase's search with PET-MAD, and its r²SCAN+rVV10 relaxations in our DFT code, 5 runs (96 atoms): 59 to 85 s each on 4 vCPUs (AMD EPYC).", "r²SCAN+rVV10 single points in our DFT code with a vacancy on each distinct site, and relaxations with steps from PET-MAD, 4 runs (95 atoms): 2,532 to 3,809 s each on 4 vCPUs (AMD EPYC).", "tighter r²SCAN+rVV10 relaxations of the phases in our DFT code, 5 runs (95 atoms): 46 to 100 s each on 8 vCPUs (AMD EPYC, Intel Xeon).", "one phase's r²SCAN+rVV10 relaxations in our DFT code as a clamped film, with starts and steps from PET-MAD, 5 runs (95 atoms): 274 to 1,021 s each on 8 vCPUs (AMD EPYC, Intel Xeon).", "r²SCAN+rVV10 single points in our DFT code with a vacancy on each distinct site, and relaxations with steps from PET-MAD (95 atoms): 2,154 s on 8 vCPUs (AMD EPYC).", "r²SCAN+rVV10 single points in our DFT code, with a search for lower electronic states and Bader charges (95 atoms): 3,714 s on 8 vCPUs (AMD EPYC).", "the phases, bands and saddle relaxed again in r²SCAN, in our DFT code, with steps from PET-MAD (95 atoms): 4,821 s on 8 vCPUs (AMD EPYC).", "tighter r²SCAN relaxations of the phases in our DFT code (95 atoms): 208 s on 8 vCPUs (AMD EPYC).", "r²SCAN single points in our DFT code, with a search for lower electronic states (95 atoms): 559 s on 8 vCPUs (AMD EPYC).", "the phases, bands and saddle relaxed again in PBEsol, in our DFT code, with steps from PET-MAD (95 atoms): 3,332 s on 8 vCPUs (Intel Xeon).", "tighter PBEsol relaxations of the phases in our DFT code (95 atoms): 248 s on 8 vCPUs (Intel Xeon).", "PBEsol single points in our DFT code, with a search for lower electronic states (95 atoms): 249 s on 8 vCPUs (Intel Xeon).", "the phases, bands and saddle relaxed again in LDA, in our DFT code, with steps from PET-MAD (95 atoms): 3,755 s on 8 vCPUs (AMD EPYC).", "tighter LDA relaxations of the phases in our DFT code (95 atoms): 166 s on 8 vCPUs (AMD EPYC).", "LDA single points in our DFT code, with a search for lower electronic states (95 atoms): 411 s on 8 vCPUs (Intel Xeon).", "HSE06 single points in our DFT code, with a search for lower electronic states, 3 runs (95 atoms): 38 to 69 s each on one H100."]}